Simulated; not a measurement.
{"formula": "YNiSiC", "space_group": "P4/nmm", "property": "electric field gradients and quadrupole couplings", "method": {"name": "r²SCAN", "program": "our DFT code", "known_error": "In our tests on 74 crystals, 83 quadrupole couplings of various elements lay typically 10% from the measured ones, and within 25% four times in five, though small ones can be far off."}, "notes": ["The gradients are for atoms at rest. Vzz is the tensor's principal value of largest size. A coupling is the size of eQVzz/h, for the isotope's tabulated quadrupole moment Q (Stone, IAEA, INDC(NDS)-0833, 2021).", "The gradient at Ni is less sure than the known error says. In our repeats of gradients over 0.3 × 10²¹ V/m² that passed our other checks, our DFT code's and VASP's sizes differed by over a quarter at 17 of 48 sites of Ni and 12 of 44 of Ir, against 4% of all others."], "caution": "Some of these results are doubtful; see the notes after them.", "values": {"sites": {"Y": {"Vzz_1e21_V_per_m2": 5.27, "asymmetry": 0.0}, "Ni": {"Vzz_1e21_V_per_m2": -0.45, "asymmetry": 0.0, "Vzz_axis": "along c", "isotope": "61Ni", "quadrupole_coupling_size_MHz": 1.75, "highest_NQR_line_MHz": 0.874}, "Si": {"Vzz_1e21_V_per_m2": -5.82, "asymmetry": 0.0}, "C": {"Vzz_1e21_V_per_m2": -1.37, "asymmetry": 0.0}}}, "structure": {"origin_choice": 2, "cell": {"a": 3.647, "c": 8.647}, "sites": [["Y", "2c", 0.25, 0.25, 0.3559], ["Ni", "2a", 0.75, 0.25, 0], ["Si", "2c", 0.25, 0.25, 0.8406], ["C", "2c", 0.25, 0.25, 0.6339]], "relaxed_in": "r²SCAN", "starting_structure": "a calculated one from the Alexandria database"}, "ground_state": {"method": "r²SCAN", "program": "our DFT code", "energy_above_hull_meV_per_atom": 63, "magnetic_order": "none"}, "notes_on_the_results": {"notes": ["At Ni, a coarser mesh of k-points changes the gradient by 6%.", "By Löwdin's projections, Ni's d orbitals hold 8.89 electrons, and dxy + dx²−y² − (dxz + dyz)/2 − dz² is −0.04, with z along the axis of Vzz. These counts move charge from anions to cations, so they compare only between sites with like neighbours, and to about 0.03 electron. A positive imbalance makes Vzz more positive, but uneven p orbitals, which aren't counted, often outweigh it.", "At Y, Si and C, a coarser mesh of k-points may change the gradient by up to a quarter, or by 0.04 × 10²¹ V/m² where it is small."]}, "run_times": {"this_property": ["Our DFT code, r²SCAN single point with electric field gradients (8 atoms, 3,388 k-points): 26 s on 16 vCPUs (Intel Xeon).", "Our DFT code, r²SCAN single point with electric field gradients (8 atoms, 1,620 k-points): 31 s on 4 vCPUs (Intel Xeon).", "Our DFT code, r²SCAN single point (8 atoms, 768 k-points): 29 s on 4 vCPUs (Intel Xeon).", "Together these used 11 vCPU-minutes."]}}